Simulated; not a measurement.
{"formula": "Ta3Te4S2", "space_group": "C2/m", "property": "relaxed structure and formation energy", "method": {"name": "r²SCAN+rVV10", "program": "dft", "known_error": "On layered crystals in our tests, it missed measured formation enthalpies by 0.08 eV per atom and volumes by 1.9% on average. Its competing phases and elements may have used any of our builds. Put on one zero, their energies agreed within 0.13 meV per atom in nine of ten, but about one magnetic run in fifty ended in another state."}, "notes": ["A learned potential took the relaxation's first steps, and DFT finished it. No distortion of lower symmetry was looked for, except any that an order of spins or orbitals brings, so the crystal may be unstable against one.", "The values with spin–orbit coupling rest on a further run, with no atom moved. All the others leave it out.", "The hull is built from a list of measured and predicted phases of these elements, in the same method. Most of those were relaxed by a learned potential and then loosely by DFT, which in a few left the potential's cell as it was.", "In our tests the cohesive energies of 22 transition metals missed by 0.4 eV per atom on average, and a compound carries its elements' errors in proportion.", "The states at the Fermi level are averaged over about 0.1 eV.", "A label such as Ta1 counts that element's sites, in the structure's order.", "The formation energy is relative to bcc Ta, trigonal Te and orthorhombic S₈.", "Our list of phases has no other structure of this formula, so none was compared."], "values": {"formation_energy_eV_per_atom": -0.675, "energy_above_hull_meV_per_atom": 37, "cohesive_energy_eV_per_atom": 5.25, "band_gap_eV": 0.0, "states_at_fermi_level_per_eV_per_atom": 0.32, "unenhanced_sommerfeld_coefficient_mJ_per_K2_per_mol_of_atoms": 0.75, "density_g_per_cm3": 8.22, "volume_Å3_per_atom": 25.08, "magnetic_order": "none", "formation_energy_with_spin_orbit_eV_per_atom": -0.671, "band_gap_with_spin_orbit_eV": 0.0, "states_at_fermi_level_with_spin_orbit_per_eV_per_atom": 0.32, "dimensions_of_bonding": 2, "is_polar": false, "nearest_neighbours_Å": {"Ta–S": 2.4, "Ta–Te": 2.69}, "neighbours": {"Ta1": "2 S at 2.55 Å, 4 Te at 2.80 Å and 6 Ta (4 at 3.21 and 2 at 3.59 Å) [TaS₂Te₄ octahedron, angles 80 to 100°]", "Ta2": "2 S at 2.40 Å (97° apart), 4 Te (1 at 2.69, 2 at 2.88 and 1 at 2.91 Å) and 2 Ta at 3.21 Å [TaS₂Te₄ octahedron, angles 77 to 107°]", "Te1": "3 Ta (2 at 2.88 and 1 at 2.91 Å)", "Te2": "3 Ta (1 at 2.69 and 2 at 2.80 Å)", "S": "3 Ta (2 at 2.40 and 1 at 2.55 Å)"}, "lowest_mixture_of_other_formulas": [{"formula": "TaTe2", "space_group": "C2/m", "share_of_atoms": 0.533, "formation_energy_eV_per_atom": -0.428, "structure_is_from": "the Materials Project"}, {"formula": "Ta3S5", "space_group": "P1", "share_of_atoms": 0.356, "formation_energy_eV_per_atom": -1.266, "structure_is_by_analogy": true}, {"formula": "TaTe4", "space_group": "P4/ncc", "share_of_atoms": 0.111, "formation_energy_eV_per_atom": -0.297, "structure_is_from": "the Materials Project"}], "energy_above_that_mixture_meV_per_atom": 37}, "structure": {"cell": {"a": 14.695, "b": 3.588, "c": 9.26, "beta": 112.4}, "sites": [["Ta", "2a", 0, 0, 0], ["Ta", "4i", 0.3597, 0, 0.7148], ["Te", "4i", 0.3056, 0, 0.3786], ["Te", "4i", 0.3542, 0, 0.0015], ["S", "4i", 0.0331, 0, 0.2909]], "relaxed_in": "r²SCAN+rVV10", "before_relaxation": {"source": "a calculated one, made by putting other elements into a structure from the Materials Project or the Crystallography Open Database and relaxing it with the learned potential PET-OMat", "space_group": "C2/m", "cell": {"a": 15.242, "b": 3.597, "c": 9.311, "beta": 113.95}, "sites": [["Ta", "2a", 0, 0, 0], ["Ta", "4i", 0.3617, 0, 0.7177], ["Te", "4i", 0.2994, 0, 0.3744], ["Te", "4i", 0.3568, 0, 0.0043], ["S", "4i", 0.0357, 0, 0.2953]]}}, "notes_on_the_results": {"notes": ["Through its 4 Te and 2 S, each Ta shares edges with 6 Ta.", "The strongest bonds, judged by their lengths, form layers, and the shortest contact between those is Te–Te at 3.54 Å.", "No lower state came from starting with parallel or opposed spins."]}, "run_times": {"relaxation_and_ground_state": ["The learned potential PET-MAD, first guess at the structure, which DFT may not use (9 atoms): 8 s on 4 vCPUs (Intel Xeon).", "r²SCAN+rVV10 single point, 11 runs: from 9 s (9 atoms, 144 k-points, spin-polarised, light settings) to 89 s (18 atoms, 72 k-points, spin-polarised, light settings) on 4 vCPUs, summing to 5.4 min.", "r²SCAN+rVV10 relaxation, 2 runs (9 atoms): 32 s (432 k-points, 4 steps) and 51 s (180 k-points, 11 steps) on 4 vCPUs.", "r²SCAN+rVV10 single point with band energies (9 atoms, 225 k-points, bands at 268 k-points): 32 s on 4 vCPUs (Intel Xeon 6975P-C).", "r²SCAN+rVV10 single point with density of states (9 atoms, 96 k-points, 768-point k-mesh for the density of states): 24 s on 4 vCPUs (AMD EPYC 9R45).", "r²SCAN+rVV10+SOC single point with density of states (9 atoms, 96 k-points, 768-point k-mesh for the density of states): 4 s on one H100 GPU.", "Together these used 31 vCPU-minutes and 4 s of an H100."]}}